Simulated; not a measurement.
{"film": "amorphous Ga–Zn oxide (Ga:Zn = 1:2)", "defect": "one added H", "method": "Plane-wave PAW DFT in VASP 6.6.1, with the potentials In_d, Ga_d_GW, Zn, O and H, at 450 eV, in a periodic amorphous cell of about 72 metal atoms, made self-consistent at the one k-point (¼, ¼, ¼). Each run begins with a rough one in PBEsol, which in a charged cell gives a BRMIX warning, as it starts from neutral atoms. Every run is a single point at a structure that r²SCAN relaxed in our DFT code, in a cell that a learned potential had quenched. A defect's structure is a minimum from a search about one site. It needn't be the lowest there, nor its charge the stable one. The cell has one defect for about 100 O, and a uniform background cancels any charge. Its O are matched to the perfect film's by the least movement, which also names any vacant site, and a distance from the defect is from the nearest of that site and its H. r²SCAN and LAK are meta-GGAs, and HSE06 is a screened hybrid. A quadrupole coupling, as NMR sees it, is C_Q = eQV_zz/h, where V_zz is the largest principal value in size of the electric field gradient at the nucleus, with the atoms at rest and no spin. η is that tensor's asymmetry, from 0 to 1, and near 1 the sign of C_Q means little. Q is 2.85783 for ²H, −25.58 for ¹⁷O, 772 for ¹¹⁵In, 107 for ⁷¹Ga and 122 for ⁶⁷Zn, in mb (Pyykkö, Mol. Phys. 116, 1328, 2018), the last good to 8%. The cores are frozen, so their polarisation is left out. The atoms described are any H, any hydroxyl's O, the nearest metal to any H on metal and, where electrons are trapped, the nearby metal or pair of metals whose spheres gain most s electrons in r²SCAN. Beside an H, those must also match the metals that hold the electrons in our DFT code. If that leaves no O or no metal, the most changed one is added, which is that within 4 Å whose 1s level the defect moves most, up or down. In, Ga and Zn count as bonded to O within 2.65, 2.35 and 2.5 Å, and to H within 2.45, 2.2 and 2.25, and H to O within 1.3.", "film's_making": "The film is modelled by 7 cubic, periodic and stoichiometric cells of 156 atoms, with no surface and no hydrogen of their own. A learned potential cooled each from a melt, at 30 K/ps from 1,900 to 700 K, at no pressure. Most compositions were cooled more slowly, but those like this one then tend to crystallise. 1 more of this film's cells was dropped for beginning to crystallise. r²SCAN relaxed the cells to zero pressure, though a cube keeps a shear stress of about 1 GPa, and aged them: it put a vacancy (neutral, and +2) or a proton at each O, or a hydride beside each metal atom, relaxed, undid that and relaxed again, and kept any form that was over 0.04 eV lower with no O–O or metal–metal bond. A wider search can still find lower ones. A sputtered or ALD film isn't made so, and its structure may differ.", "known_errors": "Against PySCF's r²SCAN with all electrons in 11 small molecules, the gradients at In, Ga and Zn were on average 10 to 12% too small with the usual potentials, and 2 to 4% with semicore ones, which free the next s and p shells. With either they were about 4% too small at O, and 3% too large at H. In four cells of amorphous InGaZnO₄, semicore potentials raised In's by 10%, Ga's by 9% and Zn's by 4%. No value here is corrected for that. In five defects' cells with the usual potentials, a cutoff of 600 eV or four k-points moved an element's in r²SCAN by under 1% on average. No larger cell was tried, and no second code has repeated a film.", "lab_check": "Against seven measured couplings of Zn, Ga and O in crystalline oxides and hydroxides, r²SCAN's median miss was 20%, which misses our bar of 15%, LAK's 20% and HSE06's 18%. r²SCAN's were 20 to 26% too small at three Ga, 43% at the one Zn, and up to 17% too large at three O. With semicore potentials, which we tried afterwards, its median miss was 18%. We found none at In or H, or in a film.", "series": "Quadrupole couplings: added H atoms in amorphous Ga–Zn oxide (Ga:Zn = 1:2)", "cell": {"name": "cell 5, site 116", "atoms_with_no_defect": "Ga24 Zn48 O84", "side_Å": 12.67, "film's_density_g/cm³": 5.14}, "charge": "+1", "hydrogen_is": "a hydroxyl", "atoms_within_4_Å_of_the_defect_or_described_below,_by_their_numbers_in_this_cell,_xyz_in_Å": "H 156: 0.00 0.00 0.00; O 131: 0.13 -0.84 0.48; O 148: 0.46 2.27 -0.42; Ga 13: 1.92 -1.54 0.23; O 140: 2.36 0.27 0.91; Zn 67: 0.12 -0.47 2.54; O 127: -0.75 1.20 2.26; Zn 64: -2.34 0.73 1.11; Ga 18: -0.98 -2.52 0.69; O 72: -2.55 -1.17 0.68; Zn 62: 0.43 2.56 1.51; O 87: -1.30 -2.67 -1.19; O 116: 2.47 -1.54 -1.57; O 96: 0.94 -3.21 0.60; O 98: -2.74 2.05 -0.33; Zn 61: -2.86 -1.45 -1.28; O 100: -2.29 -0.17 -2.59; Ga 3: 1.54 2.49 -1.89; Zn 54: -1.22 3.29 -0.60; O 97: -0.45 -2.39 2.73; Ga 20: 3.56 1.10 -0.17; O 149: 2.97 1.30 -1.89; O 133: 0.33 -1.47 -3.61", "about_this_form": ["The film doesn't go back once this defect is undone, so its changes include a lasting rearrangement."], "nuclei": [{"nucleus": "²H of atom 156", "is": "a hydroxyl's H", "neighbours_(and_how_many_O_each_metal_has)": "nearest O at 0.973 and 2.35 Å; its O has Ga at 1.94 Å (5 O), Ga at 2.03 Å (6 O), Zn at 2.10 Å (4 O)", "C_Q_MHz": {"r²SCAN": 0.274, "LAK": 0.274, "HSE06": 0.275}, "η": {"r²SCAN": 0.05, "LAK": 0.05, "HSE06": 0.05}}, {"nucleus": "¹⁷O of atom 131", "is": "a hydroxyl's O", "neighbours_(and_how_many_O_each_metal_has)": "Ga at 1.94 Å (5 O), Ga at 2.03 Å (6 O), Zn at 2.10 Å (4 O); H at 0.973 Å", "from_the_defect_Å": 0.97, "in_the_perfect_film": "Ga at 1.84 Å (5 O), Ga at 1.93 Å (6 O), Zn at 2.05 Å (4 O), Zn at 2.11 Å (4 O)", "moved_from_there_Å": 0.18, "in_the_perfect_film_in_r²SCAN": {"C_Q_MHz": 1.99, "η": 0.83}, "C_Q_MHz": {"r²SCAN": -6.92, "LAK": -7.15, "HSE06": -6.93}, "η": {"r²SCAN": 0.44, "LAK": 0.4, "HSE06": 0.45}}, {"nucleus": "⁶⁷Zn of atom 54", "is": "the most changed metal within 4 Å", "neighbours": "O at 1.91, 1.97, 1.98 and 2.04 Å; nearest metal Zn at 2.77 Å", "from_the_defect_Å": 3.56, "in_the_perfect_film": "O at 1.93, 1.94, 1.96 and 2.00 Å; nearest metal Zn at 3.07 Å", "moved_from_there_Å": 0.15, "in_the_perfect_film_in_r²SCAN": {"C_Q_MHz": -11.0, "η": 0.41}, "C_Q_MHz": {"r²SCAN": -16.4, "LAK": -16.5, "HSE06": -17.1}, "η": {"r²SCAN": 0.94, "LAK": 0.95, "HSE06": 0.92}}], "other_atoms_within_4_Å": {"columns": "the atom (and its neighbours), its distance from the defect in Å, C_Q in MHz in the perfect film in r²SCAN, the same here in r²SCAN, LAK and HSE06, and η here in r²SCAN", "rows": ["O 148 (GaZn2) 2.35 4.81 -3.92 -3.64 -4.09 0.97", "Ga 13 (5 O) 2.47 -23.5 10.7 -10.6 10.9 0.98", "O 140 (Ga2Zn, was Ga2Zn2) 2.55 1.80 3.54 3.36 3.65 0.36", "Zn 67 (4 O) 2.59 28.8 32.6 33.2 33.1 0.39", "O 127 (Zn4) 2.66 1.33 -1.88 -1.81 -1.93 0.56", "Zn 64 (4 O) 2.69 20.8 18.6 19.1 19.0 0.46", "Ga 18 (6 O) 2.79 -16.8 9.1 9.2 9.6 0.43", "O 72 (GaZn3) 2.89 -1.04 1.31 1.26 1.33 0.85", "Zn 62 (4 O) 3.00 33.6 21.6 22.1 22.1 0.44", "O 87 (GaZn3) 3.20 -2.29 -2.61 -2.46 -2.71 0.68", "O 116 (Ga2Zn) 3.31 5.29 -5.15 -4.86 -5.37 0.99", "O 96 (Ga2Zn2) 3.40 3.02 3.15 3.01 3.27 0.72", "O 98 (Zn4) 3.43 -1.28 -1.15 -1.14 -1.13 0.53", "Zn 61 (4 O) 3.45 -18.5 -16.8 -17.0 -17.6 0.14", "O 100 (GaZn2) 3.46 5.27 5.14 4.75 5.33 0.94", "Ga 3 (4 O) 3.48 13.4 12.0 12.1 12.7 0.43", "O 97 (GaZn3) 3.66 4.88 4.93 4.70 5.09 0.24", "Ga 20 (4 O) 3.73 -7.1 -9.5 -9.5 -10.0 0.18", "O 149 (Ga3) 3.76 4.54 4.88 4.59 5.00 0.17", "O 133 (Ga2Zn) 3.92 4.86 4.71 4.34 4.91 0.91"]}, "run_times": ["r²SCAN ground state, with core levels and field gradients, in VASP, 2 runs (156 to 157 atoms): 606 to 638 s each on 16 vCPUs (AMD EPYC).", "LAK ground state, with core levels and field gradients, in VASP (157 atoms): 580 s on 16 vCPUs (AMD EPYC).", "HSE06 ground state, with core levels and field gradients, in VASP (157 atoms): 3,534 s on 16 vCPUs (AMD EPYC)."]}